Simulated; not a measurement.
{"formula": "RbCrSnCl6", "space_group": "P312", "property": "relaxed structure and formation energy", "method": {"name": "r²SCAN+U+rVV10 (U = 1 eV on Cr)", "program": "dft", "known_error": "On oxides and halides with a U in our tests, it missed measured formation enthalpies by 0.03 eV per atom and volumes by 2% on average. Its competing phases and elements may have used any of our builds. Put on one zero, their energies agreed within 0.13 meV per atom in nine of ten, but about one magnetic run in fifty ended in another state."}, "notes": ["A learned potential took the relaxation's first steps, and DFT finished it. No distortion of lower symmetry was looked for, except any that an order of spins or orbitals brings, so the crystal may be unstable against one.", "The values with spin–orbit coupling rest on a further run, with no atom moved and the spins started along c. All the others leave it out.", "The hull is built from a list of measured and predicted phases of these elements, in the same method. Most of those were relaxed by a learned potential and then loosely by DFT, which in a few left the potential's cell as it was.", "The energies of the metals with a U, and of O₂, F₂ and Cl₂, each have a shift that is fitted to measured formation enthalpies.", "The formation energy is relative to bcc Rb, Cr's fitted energy, grey Sn and Cl₂'s fitted energy.", "Our list of phases has no other structure of this formula, so none was compared.", "Its gap is called direct or indirect in the zone of the magnetic cell, which is twice as large as the crystal's primitive cell and folds its bands.", "In our tests on five chlorides and bromides, the gap in r²SCAN with a U was up to 1.5 eV too narrow.", "r²SCAN+U+rVV10 can choose the wrong magnetic order, or give one to a crystal that really has none."], "values": {"formation_energy_eV_per_atom": -1.479, "energy_above_hull_meV_per_atom": 72, "band_gap_eV": 1.83, "gap_is_direct": false, "least_direct_gap_eV": 1.85, "density_g_per_cm3": 2.82, "volume_Å3_per_atom": 30.71, "magnetic_order": "antiferromagnetic", "kind_of_order_is_decided_in_this_method": true, "net_moment_μB_per_formula_unit": 0.0, "formation_energy_with_spin_orbit_eV_per_atom": -1.475, "band_gap_with_spin_orbit_eV": 1.83, "dimensions_of_bonding": 3, "is_polar": false, "nearest_neighbours_Å": {"Cr–Cl": 2.37, "Sn–Cl": 2.83, "Rb–Cl": 3.23}, "neighbours": {"Rb": "6 Cl at 3.23 Å [RbCl₆ octahedron, angles 86 to 102°]", "Cr": "6 Cl at 2.37 Å [CrCl₆ octahedron]", "Sn": "6 Cl at 2.83 Å [SnCl₆ octahedron, angles 72 to 98°]", "Cl": "1 Cr at 2.37 Å, 1 Sn at 2.83 Å (Cr–Cl–Sn 99°) and 1 Rb at 3.23 Å"}, "shortest_distances_of_other_pairs_Å": {"Cr–Sn": 3.97}, "lowest_mixture_of_other_formulas": [{"formula": "RbSn2Cl5", "space_group": "I4/mcm", "share_of_atoms": 0.444, "formation_energy_eV_per_atom": -1.46, "structure_is_by_analogy": true}, {"formula": "CrCl3", "space_group": "R-3", "share_of_atoms": 0.296, "formation_energy_eV_per_atom": -1.428, "structure_is_from": "the Materials Project"}, {"formula": "Rb3Cr2Cl9", "space_group": "P6_3/mmc", "share_of_atoms": 0.259, "formation_energy_eV_per_atom": -1.846, "structure_is_by_analogy": true}], "energy_above_that_mixture_meV_per_atom": 72}, "structure": {"cell": {"a": 6.868, "c": 6.767}, "sites": [["Rb", "1a", 0, 0, 0], ["Cr", "1d", "1/3", "2/3", 0.5], ["Sn", "1f", "2/3", "1/3", 0.5], ["Cl", "6l", 0.0506, 0.3922, 0.2944]], "relaxed_in": "r²SCAN+U+rVV10 (U = 1 eV on Cr)", "before_relaxation": {"source": "a calculated one from the Alexandria database", "space_group": "P312", "cell": {"a": 6.95, "c": 7.048}, "sites": [["Rb", "1a", 0, 0, 0], ["Cr", "1d", "1/3", "2/3", 0.5], ["Sn", "1f", "2/3", "1/3", 0.5], ["Cl", "6l", 0.0519, 0.3948, 0.3024]]}}, "notes_on_the_results": {"notes": ["Through its 6 Cl, Cr shares edges with 3 Sn. Through its 6 Cl, Sn shares edges with 3 Cr. That count leaves out Rb.", "Occupations of the d shells' natural orbitals, out of 1 for each spin, with U = 1 eV on Cr: Cr, majority 0.98 × 3, 0.36 × 2 and minority 0.25 × 2, 0.09 × 3."]}, "run_times": {"relaxation_and_ground_state": ["The learned potential PET-OMat, first guess at the structure, which DFT may not use (9 atoms): 7 s on 4 vCPUs (Intel Xeon).", "r²SCAN+U+rVV10 single point, 7 runs (spin-polarised): from 6 s (9 atoms, 24 k-points, light settings) to 47 s (9 atoms, 150 k-points) on 4 vCPUs, summing to 2.3 min.", "r²SCAN+U+rVV10 single point, 2 runs (spin-polarised): 11 s (9 atoms, 192 k-points) and 53 s (18 atoms, 96 k-points) on 16 vCPUs (Intel Xeon).", "r²SCAN+U+rVV10 relaxation (9 atoms, 4×4×4 k-mesh, spin-polarised, 7 steps): 11 s on 16 vCPUs (Intel Xeon).", "r²SCAN+U+rVV10 single point (9 atoms, 3×3×3 k-mesh, light settings): 20 s on 4 vCPUs (Intel Xeon).", "r²SCAN+U+rVV10 single point with band energies, 3 runs (18 atoms, spin-polarised): from 10 s (12 k-points, bands at 11 k-points) to 66 s (96 k-points, bands at 50 k-points) on 16 vCPUs, summing to 2.3 min.", "r²SCAN+U+rVV10+SOC single point with band energies (18 atoms, 12 k-points, bands at 11 k-points): 39 s on 16 vCPUs (Intel Xeon).", "Together these used 78 vCPU-minutes."]}}